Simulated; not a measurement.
{"formula": "FeSnSbO6", "space_group": "P4_2nm", "property": "band gap and magnetic moments under pressure", "method": {"name": "r²SCAN+U (U = 2.5 eV on Fe), from cells of slightly less and more volume with the shape and atoms relaxed, at 0 K", "program": "dft", "known_error": "In our tests of r²SCAN on nine mostly stiff crystals without moments, the gap's dE/d ln V was on average 1.0 eV from the measured one and its dE/dP 7 meV per GPa, though a soft crystal's error per GPa can be many times that, and those tests say nothing of a magnet's slopes."}, "notes": ["The slopes leave out spin–orbit coupling, which can change them.", "The remaining notes are on the crystal's structure and ground state.", "In our tests on oxides, the gap in r²SCAN with a U missed measured ones by 0.5 eV on average, and was about as often too wide as too narrow.", "r²SCAN+U can choose the wrong magnetic order, or give one to a crystal that really has none."], "caution": "Some of these results are doubtful; see the notes after them.", "structure": {"cell": {"a": 4.686, "c": 9.366}, "sites": [["Fe", "2a", 0, 0, 0], ["Sn", "2a", 0, 0, 0.3321], ["Sb", "2a", 0, 0, 0.666], ["O", "4c", 0.19, 0.19, 0.8298], ["O", "4c", 0.1994, 0.1994, 0.1641], ["O", "4c", 0.195, 0.195, 0.5045]], "relaxed_in": "r²SCAN+U (U = 2.5 eV on Fe)", "starting_structure": "a guess, made by putting other elements into another crystal's structure, and relaxing or resizing it with learned potentials"}, "values": {"gap_slope_with_pressure_meV_per_GPa": null, "gap_slope_with_log_volume_eV": null, "least_direct_gap_slope_with_log_volume_eV": null, "log_moment_slope_with_log_volume": 0.02, "hydrostatic_bulk_modulus_GPa": 205}, "ground_state": {"method": "r²SCAN+U", "program": "dft", "energy_above_hull_meV_per_atom": 0, "band_gap_eV": 2.54, "band_gap_with_spin_orbit_eV": 2.54, "magnetic_order": "antiferromagnetic"}, "notes_on_the_results": {"notes": ["With 2% less and more volume (steps of 0.02 in ln V), and the shape and atoms relaxed, in the same magnetic order, the pressure changes by +4.31 and −3.89 GPa, which is a bulk modulus of 205 GPa. Each 1% of volume changes a by 0.40% and c by 0.19%.", "The r²SCAN+U gap changes by +73 meV when squeezed and by −199 meV when stretched. Those make no single slope. The squeezed side alone gives a dE/d ln V of −3.63 eV and the stretched side −9.93, and neither counts as a result.", "The least direct gap changes by +73 meV when squeezed and by −199 meV when stretched. Those make no single slope. The squeezed side alone gives a dE/d ln V of −3.65 eV and the stretched side −9.93, and neither counts as a result.", "The integral of the spin density's size, which is 0.55 μB per atom, changes by −0.04% when squeezed and by +0.04% when stretched, so d ln m/d ln V is 0.02."]}, "run_times": {"this_property": ["r²SCAN+U relaxation in a fixed cell, 7 runs (36 atoms, 90 k-points, spin-polarised): from 68 s (2 steps) to 3.7 min (4 steps) on 16 vCPUs (AMD EPYC), summing to 14 min.", "r²SCAN+U single point with band energies, 3 runs (36 atoms, 90 k-points, spin-polarised): from 93 s (bands at 47 k-points) to 2.1 min (bands at 80 k-points) on 16 vCPUs (AMD EPYC), summing to 5.7 min.", "Together these used 5.3 vCPU-hours."]}}